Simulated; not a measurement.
{"formula": "MgSiP2", "space_group": "I-42d", "property": "an insulator's quasiparticle gap, with spin–orbit coupling", "method": {"name": "G₀W₀ with spin–orbit coupling, starting from the crystal as relaxed in r²SCAN", "program": "dft", "run_in": "G₀W₀ from r²SCAN", "as_run": ["G₀W₀ from r²SCAN, by the DFT code, on the structure that r²SCAN relaxed in the DFT code, with the screening's full dependence on frequency and without phonons."], "in_general": "One step of many-body perturbation theory corrects the band edges, usually r²SCAN's. With elements beyond Ni, each then moves as spin–orbit coupling moves it in r²SCAN. Excitons and phonons are left out. On 23 heavy-atom crystals it missed measured gaps by 0.2 eV on average and 0.9 at worst, mostly too wide. Beyond those, CsF's was 0.8 too narrow. Copper's filled d levels make gaps about 1 eV too narrow, probably partly because our basis is incomplete. The DFT code calculates the quasiparticle levels, and r²SCAN's with and without the coupling. Our own scripts extrapolate the first in plane waves and k-points, interpolate them onto the crystal's denser bands, and add the coupling's effect.", "caveats": ["No parameter was fitted to measurement, but r²SCAN is G₀W₀'s usual start here because it came nearest to measured gaps in tests, which may have included this crystal."]}, "notes": ["G₀W₀ from r²SCAN, by the DFT code, on the structure that r²SCAN relaxed in the DFT code, with the screening's full dependence on frequency and without phonons."], "values": {"band_gap_by_G₀W₀_in_eV": 2.34, "least_direct_gap_by_G₀W₀_in_eV": 2.34, "excess_of_the_least_direct_gap_over_the_band_gap_by_G₀W₀_in_eV": 0}, "structure": {"cell": {"a": 5.721, "c": 10.195}, "sites": [["Mg", "4a", 0, 0, 0], ["Si", "4b", 0, 0, 0.5], ["P", "8d", 0.2927, 0.25, 0.125]], "relaxed_in": "r²SCAN", "starting_structure": "a calculated one from the Open Quantum Materials Database"}, "notes_on_the_results": {"notes": ["Band gap by G₀W₀: 2.34 eV, direct, at Γ. No atom is heavy enough for spin–orbit coupling to matter, so it wasn't calculated.", "In r²SCAN, G₀W₀'s two edge states lie 1.62 eV apart. With bare exact exchange in place of r²SCAN's exchange and correlation they would lie 7.0 eV apart, so screening takes back 4.7 eV. The quasiparticles' weights Z are 0.76 at the top and 0.80 at the bottom.", "Convergence: 32 k-points, with the screening and the empty bands cut off at 100 eV, give an unconverged 2.10 eV. Extrapolating the mesh, from 16 and 32 points, changes that by +0.06 eV. Extrapolating the basis, by runs with harder PAW files and cutoffs of up to 260 eV on a coarser mesh, and by a remainder that is fitted to higher cutoffs in small cells, changes it by +0.18 eV. The numerical error is about ±0.08 eV, mostly from the k-mesh."], "on_the_method": {"caveats": ["The numerical error is about ±0.08 eV, mostly from the k-mesh."], "uncertainty_of_the_calculation": {"band gap": "0.08 eV"}}}, "run_times": {"this_calculation": ["G₀W₀@r²SCAN quasiparticle energies with their ground state, 6 runs (8 atoms): from 19 s (4 k-points, 403 bands, 100 eV screening cutoff) to 6.6 min (4 k-points, 1,612 bands, 260 eV screening cutoff) on 4 vCPUs (Intel Xeon), summing to 12 min.", "r²SCAN single point with band energies (8 atoms, 75 k-points, bands at 6 k-points): 7 s on 4 vCPUs (Intel Xeon).", "Together these used 49 vCPU-minutes."]}}